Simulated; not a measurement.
{"formula": "Y2MnRh4Ge3", "space_group": "P-4m2", "property": "orbital make-up of the electronic states", "method": {"name": "r²SCAN, with Löwdin's projections of the states", "program": "our DFT code", "known_error": "In our tests on 61 crystals, our DFT code and VASP agreed within 0.05 eV on a centre and 1 point on a share nine times in ten, but another choice of orbitals often changes a share by 10 to 60% of itself, and typically moves a centre by 0.1 eV, or by 0.3 for an early metal's d and 0.7 for a metal's p."}, "notes": ["Our DFT code projects the states on free atoms' orbitals, made orthogonal by Löwdin's method, and our own script averages over energy, so counts and shares are approximate.", "A shell's centre is the mean energy of the middle 80% of its filled states, over all its element's atoms, and its marks are the means around their 10% and 90% points. Its count includes its share of the bonds, so a formally empty shell has one too.", "Energies are from the Fermi level, and states are counted down to −12 eV, or −17 for Y 4d, Ge 4s and Ge 4p. A shell may have gaps between its marks, so its centre is a mean and needn't be a level. Weight in a distant band can pull a mark far out, and the centre too.", "Densities of states are of both spins, and are converged to about 5%, except beside narrow peaks and in dips. Those at the Fermi level are averaged over about 0.1 eV, so beside a steep edge they take in its tail.", "The rest of the states lies in shells that aren't named, such as most elements' outer s, or in no orbital, as between the atoms. Most metals' empty p shells aren't projected on, so their neighbours' counts and shares take in part of that weight.", "The d shell of Y is wide enough to take in part of the neighbours' states, so its weight in the filled states and at the Fermi level can be too high.", "The remaining notes are on the crystal's structure and ground state.", "r²SCAN can give a metal moments that are too large, or that the real one lacks, and can choose the wrong order."], "values": {"filled_shells": {"Y 4d": {"electrons_per_atom": 1.9, "centre_eV": -2.61, "lower_mark_eV": -7.1, "upper_mark_eV": -0.3}, "Mn 3d": {"electrons_per_atom": 5.5, "centre_eV": -2.96, "lower_mark_eV": -4.5, "upper_mark_eV": -1.1}, "Rh 4d": {"electrons_per_atom": 8.4, "centre_eV": -2.88, "lower_mark_eV": -4.8, "upper_mark_eV": -1.3}, "Ge 4s": {"electrons_per_atom": 1.4, "centre_eV": -9.45, "lower_mark_eV": -10.2, "upper_mark_eV": -5.1}, "Ge 4p": {"electrons_per_atom": 2.9, "centre_eV": -3.69, "lower_mark_eV": -5.4, "upper_mark_eV": -0.8}}, "states_at_the_fermi_level_per_eV_per_atom": 0.47, "mean_states_per_eV_per_atom_in_ranges_from_the_fermi_level": {"−1.5 to 0 eV": 0.58, "−0.3 to 0 eV": 0.57, "0 to 0.3 eV": 0.43, "0 to 1.5 eV": 0.53}, "shares_at_the_fermi_level_percent": {"Rh 4d": 31, "Y 4d": 25, "Ge 4p": 24, "Mn 3d": 8, "Ge 4s": 3, "the rest": 9}, "states_at_the_fermi_level_per_eV_per_atom_of_its_element": {"Y 4d": 0.6, "Mn 3d": 0.39, "Rh 4d": 0.37, "Ge 4s": 0.04, "Ge 4p": 0.38}}, "structure": {"cell": {"a": 4.12, "c": 10.309}, "sites": [["Y", "2g", 0, 0.5, 0.2545], ["Mn", "1a", 0, 0, 0], ["Rh", "1c", 0.5, 0.5, 0.5], ["Rh", "1d", 0, 0, 0.5], ["Rh", "2g", 0, 0.5, 0.865], ["Ge", "1b", 0.5, 0.5, 0], ["Ge", "2g", 0, 0.5, 0.6307]], "relaxed_in": "r²SCAN", "starting_structure": "a calculated one from the Alexandria database"}, "ground_state": {"method": "r²SCAN", "program": "our DFT code", "energy_above_hull_meV_per_atom": 29, "magnetic_order": "antiferromagnetic"}, "notes_on_the_results": {"notes": ["Within 1.5 eV of the Fermi level the density of states, per eV and atom and averaged over about 0.1 eV, is highest (0.87) at −1.35 eV. Within 1.5 eV of the Fermi level it is lowest (0.36) at +0.10 eV."]}, "run_times": {"this_property": ["Our DFT code, r²SCAN single point with density of states (20 atoms, 7×7×7 k-mesh, 12×12×12 k-mesh for the density of states, spin-polarised): 5.2 min on 16 vCPUs (AMD EPYC)."]}}